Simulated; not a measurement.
{"formula": "FrBa2Ni2F9", "space_group": "R3m", "property": "refractive index and optical absorption", "method": {"name": "r²SCAN+U by independent particles, moved to HSE06's gap, without excitons, local fields, phonons or spin–orbit coupling", "program": "dft", "known_error": "We have no test on magnets, and in our tests on 54 other crystals with direct gaps over 1.2 eV, it missed the refractive index measured below the gap by 3% on average."}, "notes": ["In a magnet one shift for all transitions is crude, and those within an ion's own shell, which colour many such crystals, are missing.", "Spin–orbit coupling, which is left out, narrows the band gap by an estimated 0.26 eV, and may move the onsets by as much.", "The onsets share the error of HSE06's gap. In our tests on 44 magnetic insulators of 3d metals, HSE06 missed the measured gap, mostly an edge of absorption, by 0.7 eV on average, and was usually too wide.", "Coordinates of k are in the reciprocal axes of the conventional cell.", "The remaining notes are on the crystal's structure and ground state.", "Nearly all the compounds of Fr from which the hull is built are copies of like elements' compounds, so a missing competing phase is likelier than usual.", "In our tests on five chlorides and bromides, the gap in r²SCAN with a U was up to 1.5 eV too narrow. We have tested no fluoride, whose gap may be several eV too narrow.", "With spin–orbit coupling a gap in r²SCAN+U is usually too narrow, so it needn't be nearer the real one than the gap without.", "r²SCAN+U can choose the wrong magnetic order, or give one to a crystal that really has none."], "values": {"refractive_index_at_long_wavelengths": 1.6, "electronic_permittivity": 2.57, "refractive_index_at_589_nm": 1.61, "refractive_index_at_589_nm_by_polarisation": {"across c": 1.62, "along c": 1.61}, "birefringence_at_long_wavelengths": 0.002, "birefringence_at_589_nm": 0.002, "abbe_number": 76, "onset_of_direct_absorption_at_1_per_μm_eV": 6.42, "onset_above_band_gap_eV": 0.13, "onset_of_direct_absorption_at_10_per_μm_eV": 6.72, "direct_absorption_at_589_nm_per_μm": 0, "efficiency_of_an_ideal_solar_cell_0.5_μm_thick_by_direct_absorption_percent": 0.0}, "structure": {"cell": {"a": 5.893, "c": 21.36}, "sites": [["Fr", "3a", 0, 0, 0], ["Ba", "3a", 0, 0, 0.2147], ["Ba", "3a", 0, 0, 0.4209], ["Ni", "3a", 0, 0, 0.6047], ["Ni", "3a", 0, 0, 0.8269], ["F", "9b", 0.1585, 0.8415, 0.5435], ["F", "9b", 0.1641, 0.8359, 0.3166], ["F", "9b", 0.1657, 0.8343, 0.7809]], "relaxed_in": "r²SCAN+U (U = 2.4 eV on Ni)", "starting_structure": "a guess, made by putting other elements into another crystal's structure, with its cell estimated from like compounds, by learned potentials and a fit to DFT's volumes"}, "ground_state": {"method": "r²SCAN+U", "program": "dft", "energy_above_hull_meV_per_atom": 30, "magnetic_order": "ferrimagnetic"}, "notes_on_the_results": {"notes": ["Every transition is moved up by 1.18 eV, which makes the least direct gap 6.36 eV, as in HSE06. The band gap in HSE06 is 6.29 eV, and without phonons nothing is absorbed between the two.", "The transition across r²SCAN+U's least direct gap, at the zone-boundary point k = (0, 0.5, 1), is forbidden or nearly so: its Kane energy 2|p|²/m is under 0.01 eV. No transition at that point up to 3.0 eV higher has a mean Kane energy of 1 eV.", "Up to 13 eV, the mean ε₂, smoothed by 0.1 eV, has peaks of 0.50 at 6.9 eV, 2.6 at 10.9 eV and 2.6 at 12.5 eV.", "The remaining notes are on the crystal's structure and ground state.", "Its opposed Ni moments are equal, as in an antiferromagnet, and it counts as ferrimagnetic only because no symmetry relates their sites."]}, "run_times": {"this_property": ["HSE06 single point with band energies (14 atoms, 25 k-points, bands at 3 k-points, spin-polarised): 34 s on 16 vCPUs (AMD EPYC).", "r²SCAN+U single point with independent-particle optics, 2 runs (14 atoms, 196 k-points, spin-polarised): 2.6 min (1 k-point for the optics, 48 empty bands) and 27 min (65 empty bands, k·p interpolation between the k-points) on 4 vCPUs (Intel Xeon).", "Together these used 2.2 vCPU-hours."]}}